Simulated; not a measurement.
{"formula": "Y6IrO12", "space_group": "R-3", "property": "Raman spectrum", "method": {"name": "harmonic modes at Γ, from force constants by displacements in r²SCAN, and Raman tensors by perturbation theory in PBEsol, with Placzek's formula for a powder's areas at 532 nm and 300 K, off resonance", "program": "The DFT code, with our own scripts for the modes, their symmetries and their areas", "known_error": "In our tests on 11 magnets with a gap, ten of them with a U, half of 62 measured Raman lines were met within 1.2%, and nine in ten within 3.8%."}, "notes": ["Strongest means of largest area. Widths aren't calculated, and a narrow line may stand taller.", "At third order the DFT code takes a magnet only in a GGA without a U, whose gap is usually far too narrow, and the response may then be several times too large. So the lines' areas, the permittivity and any longitudinal frequency are unsettled, and nothing that rests on them counts as a value.", "Only a few kinds of bond are examined in naming a mode's motion, so it may also stretch others.", "The magnetic order has less symmetry than the atoms, and the modes are averaged over its domains, so any splitting that it causes is left out.", "Scattering by magnons is left out.", "The values leave out spin–orbit coupling.", "The remaining notes are on the crystal's structure and ground state.", "With spin–orbit coupling a gap in r²SCAN is usually too narrow, so it needn't be nearer the real one than the gap without.", "The magnetic orders were compared without spin–orbit coupling, which is strong on Ir, and can change which is lowest.", "r²SCAN can choose the wrong magnetic order, or give one to a crystal that really has none."], "caution": "Some of these results are doubtful; see the notes after them.", "structure": {"cell": {"a": 9.755, "c": 9.324}, "sites": [["Y", "18f", 0.0427, 0.2547, 0.6443], ["Ir", "3a", 0, 0, 0], ["O", "18f", 0.0325, 0.2241, 0.401], ["O", "18f", 0.0414, 0.1859, 0.8892]], "relaxed_in": "r²SCAN", "starting_structure": "a calculated one from the Alexandria database"}, "values": {"lines_allowed_by_symmetry": 18, "strongest_line_cm-1": null, "strongest_line_percent_of_area": null, "strongest_line_efficiency_1e-9_per_cm_per_sr": null, "total_efficiency_1e-9_per_cm_per_sr": null, "lines": [{"frequency_cm-1": 115, "symmetry": "Eg", "area_percent_of_strongest": null, "kinetic_energy_and_motion": "Y 89%"}, {"frequency_cm-1": 147, "symmetry": "Ag", "area_percent_of_strongest": null, "kinetic_energy_and_motion": "Y 88%"}, {"frequency_cm-1": 157, "symmetry": "Eg", "area_percent_of_strongest": null, "kinetic_energy_and_motion": "Y 92%"}, {"frequency_cm-1": 171, "symmetry": "Ag", "area_percent_of_strongest": null, "kinetic_energy_and_motion": "Y 91%"}, {"frequency_cm-1": 202, "symmetry": "Ag", "area_percent_of_strongest": null, "kinetic_energy_and_motion": "Y 55%, O 45%"}, {"frequency_cm-1": 210, "symmetry": "Eg", "area_percent_of_strongest": null, "kinetic_energy_and_motion": "O 81%, Y 19%; turns IrO₆ groups"}, {"frequency_cm-1": 258, "symmetry": "Ag", "area_percent_of_strongest": null, "kinetic_energy_and_motion": "Y 60%, O 40%"}, {"frequency_cm-1": 284, "symmetry": "Eg", "area_percent_of_strongest": null, "kinetic_energy_and_motion": "Y 74%, O 26%"}, {"frequency_cm-1": 338, "symmetry": "Eg", "area_percent_of_strongest": null, "kinetic_energy_and_motion": "O 91%; stretches Y–O"}, {"frequency_cm-1": 345, "symmetry": "Ag", "area_percent_of_strongest": null, "kinetic_energy_and_motion": "O 100%; stretches Y–O"}, {"frequency_cm-1": 385, "symmetry": "Eg", "area_percent_of_strongest": null, "kinetic_energy_and_motion": "O 90%; stretches Y–O"}, {"frequency_cm-1": 386, "symmetry": "Ag", "area_percent_of_strongest": null, "kinetic_energy_and_motion": "O 99%; bends IrO₆ groups"}, {"frequency_cm-1": 413, "symmetry": "Eg", "area_percent_of_strongest": null, "kinetic_energy_and_motion": "O 97%; bends IrO₆ groups"}, {"frequency_cm-1": 461, "symmetry": "Ag", "area_percent_of_strongest": null, "kinetic_energy_and_motion": "O 98%; stretches Y–O"}, {"frequency_cm-1": 536, "symmetry": "Ag", "area_percent_of_strongest": null, "kinetic_energy_and_motion": "O 98%; stretches Y–O"}, {"frequency_cm-1": 561, "symmetry": "Eg", "area_percent_of_strongest": null, "kinetic_energy_and_motion": "O 100%; stretches Ir–O antisymmetrically"}, {"frequency_cm-1": 638, "symmetry": "Eg", "area_percent_of_strongest": null, "kinetic_energy_and_motion": "O 98%; stretches Y–O"}, {"frequency_cm-1": 712, "symmetry": "Ag", "area_percent_of_strongest": null, "kinetic_energy_and_motion": "O 100%; stretches Ir–O symmetrically"}], "optical_modes_by_where_symmetry_allows_them": {"Raman": "9Ag + 9Eg", "infrared": "9Au + 9Eu"}, "mean_electronic_permittivity_in_PBEsol": null}, "ground_state": {"method": "r²SCAN", "program": "dft", "energy_above_hull_meV_per_atom": 0, "magnetic_order": "antiferromagnetic"}, "notes_on_the_results": {"notes": ["By the unsettled areas, the line of largest area, at 712 cm⁻¹ and of symmetry Ag, has an efficiency of 15410 × 10⁻⁹ per cm and steradian, and 55% of the area of all the lines. Together, they have 28153 × 10⁻⁹ per cm and steradian.", "In the vibration at 712 cm⁻¹, with the largest move of an atom taken as 0.1 Å, the first-order changes of length include +0.10 Å for Ir–O (1.95 Å long) and −0.08 to 0.00 Å for Y–O (2.19 to 2.42 Å long, and changing most at 2.38).", "For the three strongest lines by the unsettled areas, the sites with at least 15% of the kinetic energy are: O2 (100%) in the Ag line at 712 cm⁻¹; Y (60%) and O2 (39%) in the Ag line at 258 cm⁻¹; O1 (80%) and O2 (20%) in the Ag line at 345 cm⁻¹. An element's sites are numbered in the structure's order.", "With a least direct gap of only 0.56 eV in PBEsol, the Raman strengths are rough, and in our test a gap of 1.2 eV gave ZnO the wrong strongest line. They grow fast as a gap narrows, so any error in the gap shows in them, and a laser of 2.33 eV that is near the real gap, or above it, gives other strengths, by resonance.", "A separate calculation of its harmonic spectrum, by frozen waves, found no imaginary mode at its own wavevectors.", "The remaining notes are on the crystal's structure and ground state.", "The ground state's band edges weren't searched for again with spin–orbit coupling, so its gap with that may be too wide.", "Without a U, the gap in r²SCAN of a compound with moments on an open d shell can be several times too narrow."]}, "run_times": {"this_property": ["r²SCAN finite-difference Γ-point phonons with their ground state (38 atoms, 60 k-points, spin-polarised): 39 min on 16 vCPUs (AMD EPYC).", "PBEsol single point, 2 runs (38 atoms, spin-polarised): 11 s (24 k-points) and 28 s (100 k-points) on 16 vCPUs (AMD EPYC).", "PBEsol DFPT Raman tensors and χ⁽²⁾ with their ground state (38 atoms, 32 k-points, 144-point k-mesh for the field's response in a reduced basis, spin-polarised): 4.5 h on 32 vCPUs (Intel Xeon).", "PBEsol single point with band energies, 3 runs (38 atoms, 100 k-points, spin-polarised): from 44 s (bands at 30 k-points) to 1.7 min (bands at 171 k-points) on 16 vCPUs (AMD EPYC), summing to 3.6 min.", "Together these used 154 vCPU-hours."]}}